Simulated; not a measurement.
{"series": "dissociative adsorption, as the strain changes (reaction: AsH₃(g) → AsH₂* + H*; crystal: Si₀.₇₅Ge₀.₂₅; face: (001)-2×1; cover of the other sites: none; at the two atoms of one dimer (bare Si and bare Si))", "what_changes": "the strain", "about": "These values are gathered from the members' own records, and the series may have further members that aren't given here. A pair of members is compared in the methods that have both. The methods disagree on it if two put it in opposite orders, each by more than any stated margin, and it's otherwise too close to tell if one is within that margin. Signs are counted likewise. A percentage is null where the mean size is within the margin. Agreement between methods doesn't show that they're right.", "quantities": [{"quantity": "the barrier from the lowest earlier minimum on the surface to the saddle, in eV", "methods_and_checks": ["Plane-wave PAW DFT on slabs in the DFT code, with no zero-point terms. A learned potential proposed the structures, r²SCAN+rVV10 converged them, and any other method is a single point on those. This sort of step missed our check against measurements. Against 3 measured activation energies of hydrides' and HCl's sticking on Si(001) and Ge(001), with zero-point terms added and the lowest of our mechanisms for each, r²SCAN+rVV10 was off by 0.33 eV on average (98% of their mean size), and too low in each. On the same structures the error was 0.26 eV (77%) in HSE06-D3(BJ), 0.21 eV (62%) in rev-vdW-DF2, 0.19 eV (57%) in RPBE. An apparent activation energy of sticking is only a rough measure of the saddle's energy from the gas. RPBE has no dispersion term, so can put a state that dispersion binds, as it does a large adsorbed molecule, far too high. The methods' agreement is therefore also counted without it."], "members": [{"member": "that of growth on Si", "r²SCAN+rVV10": 0.63, "HSE06-D3(BJ)": 0.71, "rev-vdW-DF2": 0.61, "RPBE": 0.58}, {"member": "none", "r²SCAN+rVV10": 0.61, "HSE06-D3(BJ)": 0.68, "rev-vdW-DF2": 0.59, "RPBE": 0.57}], "agreement": {"margin": 0.03, "all methods but RPBE": {"on_each_member's_sign": {"agree": 2, "disagree": 0}, "on_each_pair's_order": {"agree": 0, "disagree": 0, "too_close_to_tell": 1}}, "all methods": {"on_each_member's_sign": {"agree": 2, "disagree": 0}, "on_each_pair's_order": {"agree": 0, "disagree": 0, "too_close_to_tell": 1}}, "HSE06-D3(BJ) against r²SCAN+rVV10": {"on_each_member's_sign": {"agree": 2, "disagree": 0}, "on_each_pair's_order": {"agree": 0, "disagree": 0, "too_close_to_tell": 1}, "mean_difference": 0.075, "mean_absolute_difference_as_percent_of_the_mean_size": 12.1, "mean_absolute_difference_in_changes_between_members_as_percent_of_their_mean_size": null}, "rev-vdW-DF2 against r²SCAN+rVV10": {"on_each_member's_sign": {"agree": 2, "disagree": 0}, "on_each_pair's_order": {"agree": 0, "disagree": 0, "too_close_to_tell": 1}, "mean_difference": -0.02, "mean_absolute_difference_as_percent_of_the_mean_size": 3.2, "mean_absolute_difference_in_changes_between_members_as_percent_of_their_mean_size": null}, "RPBE against r²SCAN+rVV10": {"on_each_member's_sign": {"agree": 2, "disagree": 0}, "on_each_pair's_order": {"agree": 0, "disagree": 0, "too_close_to_tell": 1}, "mean_difference": -0.045, "mean_absolute_difference_as_percent_of_the_mean_size": 7.3, "mean_absolute_difference_in_changes_between_members_as_percent_of_their_mean_size": null}}}, {"quantity": "the largest rise on the whole way from the reactants to the products, any desorption included, in eV", "methods_and_checks": ["Plane-wave PAW DFT on slabs in the DFT code, with no zero-point terms. A learned potential proposed the structures, r²SCAN+rVV10 converged them, and any other method is a single point on those. This sort of step missed our check against measurements. Against 3 measured activation energies of hydrides' and HCl's sticking on Si(001) and Ge(001), with zero-point terms added and the lowest of our mechanisms for each, r²SCAN+rVV10 was off by 0.33 eV on average (98% of their mean size), and too low in each. On the same structures the error was 0.26 eV (77%) in HSE06-D3(BJ), 0.21 eV (62%) in rev-vdW-DF2, 0.19 eV (57%) in RPBE. An apparent activation energy of sticking is only a rough measure of the saddle's energy from the gas. RPBE has no dispersion term, so can put a state that dispersion binds, as it does a large adsorbed molecule, far too high. The methods' agreement is therefore also counted without it."], "members": [{"member": "that of growth on Si", "r²SCAN+rVV10": 0.63, "HSE06-D3(BJ)": 0.71, "rev-vdW-DF2": 0.61, "RPBE": 0.58}, {"member": "none", "r²SCAN+rVV10": 0.61, "HSE06-D3(BJ)": 0.68, "rev-vdW-DF2": 0.59, "RPBE": 0.57}], "agreement": {"margin": 0.03, "all methods but RPBE": {"on_each_member's_sign": {"agree": 2, "disagree": 0}, "on_each_pair's_order": {"agree": 0, "disagree": 0, "too_close_to_tell": 1}}, "all methods": {"on_each_member's_sign": {"agree": 2, "disagree": 0}, "on_each_pair's_order": {"agree": 0, "disagree": 0, "too_close_to_tell": 1}}, "HSE06-D3(BJ) against r²SCAN+rVV10": {"on_each_member's_sign": {"agree": 2, "disagree": 0}, "on_each_pair's_order": {"agree": 0, "disagree": 0, "too_close_to_tell": 1}, "mean_difference": 0.075, "mean_absolute_difference_as_percent_of_the_mean_size": 12.1, "mean_absolute_difference_in_changes_between_members_as_percent_of_their_mean_size": null}, "rev-vdW-DF2 against r²SCAN+rVV10": {"on_each_member's_sign": {"agree": 2, "disagree": 0}, "on_each_pair's_order": {"agree": 0, "disagree": 0, "too_close_to_tell": 1}, "mean_difference": -0.02, "mean_absolute_difference_as_percent_of_the_mean_size": 3.2, "mean_absolute_difference_in_changes_between_members_as_percent_of_their_mean_size": null}, "RPBE against r²SCAN+rVV10": {"on_each_member's_sign": {"agree": 2, "disagree": 0}, "on_each_pair's_order": {"agree": 0, "disagree": 0, "too_close_to_tell": 1}, "mean_difference": -0.045, "mean_absolute_difference_as_percent_of_the_mean_size": 7.3, "mean_absolute_difference_in_changes_between_members_as_percent_of_their_mean_size": null}}}, {"quantity": "the saddle's energy from the gas, in eV", "methods_and_checks": ["Plane-wave PAW DFT on slabs in the DFT code, with no zero-point terms. A learned potential proposed the structures, r²SCAN+rVV10 converged them, and any other method is a single point on those. This sort of step missed our check against measurements. Against 3 measured activation energies of hydrides' and HCl's sticking on Si(001) and Ge(001), with zero-point terms added and the lowest of our mechanisms for each, r²SCAN+rVV10 was off by 0.33 eV on average (98% of their mean size), and too low in each. On the same structures the error was 0.26 eV (77%) in HSE06-D3(BJ), 0.21 eV (62%) in rev-vdW-DF2, 0.19 eV (57%) in RPBE. An apparent activation energy of sticking is only a rough measure of the saddle's energy from the gas. RPBE has no dispersion term, so can put a state that dispersion binds, as it does a large adsorbed molecule, far too high. The methods' agreement is therefore also counted without it."], "members": [{"member": "that of growth on Si", "r²SCAN+rVV10": -0.37, "HSE06-D3(BJ)": -0.48, "rev-vdW-DF2": -0.22, "RPBE": 0.18}, {"member": "none", "r²SCAN+rVV10": -0.38, "HSE06-D3(BJ)": -0.49, "rev-vdW-DF2": -0.24, "RPBE": 0.15}], "agreement": {"margin": 0.03, "all methods but RPBE": {"on_each_member's_sign": {"agree": 2, "disagree": 0}, "on_each_pair's_order": {"agree": 0, "disagree": 0, "too_close_to_tell": 1}}, "all methods": {"on_each_member's_sign": {"agree": 0, "disagree": 2}, "on_each_pair's_order": {"agree": 0, "disagree": 0, "too_close_to_tell": 1}}, "HSE06-D3(BJ) against r²SCAN+rVV10": {"on_each_member's_sign": {"agree": 2, "disagree": 0}, "on_each_pair's_order": {"agree": 0, "disagree": 0, "too_close_to_tell": 1}, "mean_difference": -0.11, "mean_absolute_difference_as_percent_of_the_mean_size": 29.3, "mean_absolute_difference_in_changes_between_members_as_percent_of_their_mean_size": null}, "rev-vdW-DF2 against r²SCAN+rVV10": {"on_each_member's_sign": {"agree": 2, "disagree": 0}, "on_each_pair's_order": {"agree": 0, "disagree": 0, "too_close_to_tell": 1}, "mean_difference": 0.145, "mean_absolute_difference_as_percent_of_the_mean_size": 38.7, "mean_absolute_difference_in_changes_between_members_as_percent_of_their_mean_size": null}, "RPBE against r²SCAN+rVV10": {"on_each_member's_sign": {"agree": 0, "disagree": 2}, "on_each_pair's_order": {"agree": 0, "disagree": 0, "too_close_to_tell": 1}, "mean_difference": 0.54, "mean_absolute_difference_as_percent_of_the_mean_size": 144.0, "mean_absolute_difference_in_changes_between_members_as_percent_of_their_mean_size": null}}}, {"quantity": "the adsorption energy, in eV", "methods_and_checks": ["Plane-wave PAW DFT on slabs in the DFT code, with no zero-point terms. A learned potential proposed the structures, r²SCAN+rVV10 converged them, and any other method is a single point on those. This sort of step missed our check against measurements. Against 3 measured activation energies of hydrides' and HCl's sticking on Si(001) and Ge(001), with zero-point terms added and the lowest of our mechanisms for each, r²SCAN+rVV10 was off by 0.33 eV on average (98% of their mean size), and too low in each. On the same structures the error was 0.26 eV (77%) in HSE06-D3(BJ), 0.21 eV (62%) in rev-vdW-DF2, 0.19 eV (57%) in RPBE. An apparent activation energy of sticking is only a rough measure of the saddle's energy from the gas. RPBE has no dispersion term, so can put a state that dispersion binds, as it does a large adsorbed molecule, far too high. The methods' agreement is therefore also counted without it."], "members": [{"member": "that of growth on Si", "r²SCAN+rVV10": -1.0, "HSE06-D3(BJ)": -1.19, "rev-vdW-DF2": -0.83, "RPBE": -0.4}, {"member": "none", "r²SCAN+rVV10": -0.99, "HSE06-D3(BJ)": -1.17, "rev-vdW-DF2": -0.83, "RPBE": -0.42}], "agreement": {"margin": 0.03, "all methods but RPBE": {"on_each_member's_sign": {"agree": 2, "disagree": 0}, "on_each_pair's_order": {"agree": 0, "disagree": 0, "too_close_to_tell": 1}}, "all methods": {"on_each_member's_sign": {"agree": 2, "disagree": 0}, "on_each_pair's_order": {"agree": 0, "disagree": 0, "too_close_to_tell": 1}}, "HSE06-D3(BJ) against r²SCAN+rVV10": {"on_each_member's_sign": {"agree": 2, "disagree": 0}, "on_each_pair's_order": {"agree": 0, "disagree": 0, "too_close_to_tell": 1}, "mean_difference": -0.185, "mean_absolute_difference_as_percent_of_the_mean_size": 18.6, "mean_absolute_difference_in_changes_between_members_as_percent_of_their_mean_size": null}, "rev-vdW-DF2 against r²SCAN+rVV10": {"on_each_member's_sign": {"agree": 2, "disagree": 0}, "on_each_pair's_order": {"agree": 0, "disagree": 0, "too_close_to_tell": 1}, "mean_difference": 0.165, "mean_absolute_difference_as_percent_of_the_mean_size": 16.6, "mean_absolute_difference_in_changes_between_members_as_percent_of_their_mean_size": null}, "RPBE against r²SCAN+rVV10": {"on_each_member's_sign": {"agree": 2, "disagree": 0}, "on_each_pair's_order": {"agree": 0, "disagree": 0, "too_close_to_tell": 1}, "mean_difference": 0.585, "mean_absolute_difference_as_percent_of_the_mean_size": 58.8, "mean_absolute_difference_in_changes_between_members_as_percent_of_their_mean_size": null}}}, {"quantity": "the reaction energy, in eV", "methods_and_checks": ["Plane-wave PAW DFT on slabs in the DFT code, with no zero-point terms. A learned potential proposed the structures, r²SCAN+rVV10 converged them, and any other method is a single point on those. This sort of step missed our check against measurements. Against 3 measured activation energies of hydrides' and HCl's sticking on Si(001) and Ge(001), with zero-point terms added and the lowest of our mechanisms for each, r²SCAN+rVV10 was off by 0.33 eV on average (98% of their mean size), and too low in each. On the same structures the error was 0.26 eV (77%) in HSE06-D3(BJ), 0.21 eV (62%) in rev-vdW-DF2, 0.19 eV (57%) in RPBE. An apparent activation energy of sticking is only a rough measure of the saddle's energy from the gas. RPBE has no dispersion term, so can put a state that dispersion binds, as it does a large adsorbed molecule, far too high. The methods' agreement is therefore also counted without it."], "members": [{"member": "that of growth on Si", "r²SCAN+rVV10": -2.45, "HSE06-D3(BJ)": -2.52, "rev-vdW-DF2": -2.2, "RPBE": -1.79}, {"member": "none", "r²SCAN+rVV10": -2.47, "HSE06-D3(BJ)": -2.53, "rev-vdW-DF2": -2.21, "RPBE": -1.82}], "agreement": {"margin": 0.03, "all methods but RPBE": {"on_each_member's_sign": {"agree": 2, "disagree": 0}, "on_each_pair's_order": {"agree": 0, "disagree": 0, "too_close_to_tell": 1}}, "all methods": {"on_each_member's_sign": {"agree": 2, "disagree": 0}, "on_each_pair's_order": {"agree": 0, "disagree": 0, "too_close_to_tell": 1}}, "HSE06-D3(BJ) against r²SCAN+rVV10": {"on_each_member's_sign": {"agree": 2, "disagree": 0}, "on_each_pair's_order": {"agree": 0, "disagree": 0, "too_close_to_tell": 1}, "mean_difference": -0.065, "mean_absolute_difference_as_percent_of_the_mean_size": 2.6, "mean_absolute_difference_in_changes_between_members_as_percent_of_their_mean_size": null}, "rev-vdW-DF2 against r²SCAN+rVV10": {"on_each_member's_sign": {"agree": 2, "disagree": 0}, "on_each_pair's_order": {"agree": 0, "disagree": 0, "too_close_to_tell": 1}, "mean_difference": 0.255, "mean_absolute_difference_as_percent_of_the_mean_size": 10.4, "mean_absolute_difference_in_changes_between_members_as_percent_of_their_mean_size": null}, "RPBE against r²SCAN+rVV10": {"on_each_member's_sign": {"agree": 2, "disagree": 0}, "on_each_pair's_order": {"agree": 0, "disagree": 0, "too_close_to_tell": 1}, "mean_difference": 0.655, "mean_absolute_difference_as_percent_of_the_mean_size": 26.6, "mean_absolute_difference_in_changes_between_members_as_percent_of_their_mean_size": null}}}]}